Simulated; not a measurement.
{"formula": "Zr2CS", "space_group": "R3m", "property": "relaxed structure and formation energy", "method": {"name": "r²SCAN", "program": "dft", "known_error": "On compounds other than oxides and halides in our tests, it missed measured formation enthalpies by 0.06 eV per atom and volumes by 1.6% on average. Its competing phases and elements may have used any of our builds. Put on one zero, their energies agreed within 0.13 meV per atom in nine of ten, but about one magnetic run in fifty ended in another state."}, "notes": ["A learned potential took the relaxation's first steps, and DFT finished it. No distortion of lower symmetry was looked for, except any that an order of spins or orbitals brings, so the crystal may be unstable against one.", "The hull is built from a list of measured and predicted phases of these elements, in the same method. Most of those were relaxed by a learned potential and then loosely by DFT, which in a few left the potential's cell as it was.", "In our tests the cohesive energies of 22 transition metals missed by 0.4 eV per atom on average, and a compound carries its elements' errors in proportion.", "The states at the Fermi level are averaged over about 0.1 eV.", "A label such as Zr1 counts that element's sites, in the structure's order."], "caution": "Some of these results are doubtful; see the notes after them.", "structure": {"cell": {"a": 3.41, "c": 18.464}, "sites": [["Zr", "3a", 0, 0, 0], ["Zr", "3a", 0, 0, 0.1987], ["C", "3a", 0, 0, 0.5951], ["S", "3a", 0, 0, 0.7657]], "relaxed_in": "r²SCAN", "before_relaxation": {"source": "a calculated one from the Alexandria database", "space_group": "R3m", "cell": {"a": 3.415, "c": 18.554}, "sites": [["Zr", "3a", 0, 0, 0], ["Zr", "3a", 0, 0, 0.1982], ["C", "3a", 0, 0, 0.5959], ["S", "3a", 0, 0, 0.7657]]}}, "values": {"formation_energy_eV_per_atom": -1.529, "energy_above_hull_meV_per_atom": 23, "cohesive_energy_eV_per_atom": 7.02, "band_gap_eV": 0.0, "states_at_fermi_level_per_eV_per_atom": 0.08, "unenhanced_sommerfeld_coefficient_mJ_per_K2_per_mol_of_atoms": 0.18, "density_g_per_cm3": 6.07, "volume_Å3_per_atom": 15.49, "magnetic_order": "none", "dimensions_of_bonding": 3, "is_polar": true, "nearest_neighbours_Å": {"Zr–C": 2.29, "Zr–S": 2.69}, "neighbours": {"Zr1": "3 C at 2.37 Å, 3 S at 2.69 Å and 10 Zr (3 at 3.17, 6 at 3.41 and 1 at 3.67 Å) [ZrC₃S₃ trigonal prism]", "Zr2": "3 C at 2.29 Å, 3 S at 2.69 Å and 10 Zr (3 at 3.17, 6 at 3.41 and 1 at 3.67 Å) [ZrC₃S₃ octahedron, angles 79 to 96°]", "C": "6 Zr (3 at 2.29 and 3 at 2.37 Å)", "S": "6 Zr at 2.69 Å"}, "lowest_mixture_of_other_formulas": [{"formula": "Zr3C2S", "space_group": "P6_3/mmc", "share_of_atoms": 0.75, "formation_energy_eV_per_atom": -1.376, "structure_is_from": "OQMD"}, {"formula": "ZrS", "space_group": "P-6m2", "share_of_atoms": 0.25, "formation_energy_eV_per_atom": -1.859, "structure_is_by_analogy": true}], "energy_above_that_mixture_meV_per_atom": -32}, "measured": ["Measured on Zr2SC (211 MAX phase, hexagonal, P63/mmc): band gap 0 eV (metallic, no gap).", "Measured on Zr2SC (P63/mmc): density 6.2 g/cm³ (theoretical density from lattice parameters).", "Measured on Zr2SC (P63/mmc): density 6.2 g/cm³.", "Measured on Zr2CS (P63/mmc): volume 15.12 Å³/atom (diffraction)."], "notes_on_the_results": {"notes": ["Through its 3 C and 3 S, each Zr shares a face with 1 Zr, edges with 9 Zr, and corners with 9 Zr (Zr–C/S–Zr 137 to 177°).", "The formation energy is relative to ω-Zr (lower in r²SCAN than its usual form), graphite and orthorhombic S₈.", "The crystal lies 23 meV per atom above another structure of this formula, a measured one (COD 9008972) in space group P6_3/mmc. That structure has a formation energy of −1.552 eV per atom and 15.5 Å³ per atom, and is listed with 8 atoms in its primitive cell. On its own mesh of k-points, that structure's gap is zero in r²SCAN.", "No lower state came from starting with parallel spins.", "It has no gap, as the valence and conduction bands overlap, by at least 0.37 eV."]}, "run_times": {"relaxation_and_ground_state": ["The learned potential PET-MAD, first guess at the structure, which DFT may not use (4 atoms): 10 s on 4 vCPUs (AMD EPYC).", "r²SCAN single point, 4 runs (4 atoms): from 5 s (500 k-points, light settings) to 7 s (196 k-points, spin-polarised) on 4 vCPUs, summing to 24 s.", "r²SCAN relaxation (4 atoms, 722 k-points, 5 steps): 9 s on 4 vCPUs (Intel Xeon).", "r²SCAN relaxation (4 atoms, 4,000 k-points, 6 steps): 17 s on 16 vCPUs (AMD EPYC).", "r²SCAN single point with band energies, 3 runs (4 atoms, 864 k-points): from 8 s (bands at 29 k-points) to 10 s (bands at 396 k-points) on 4 vCPUs, summing to 26 s.", "r²SCAN single point with band energies (4 atoms, 864 k-points, bands at 1,259 k-points): 13 s on 16 vCPUs (AMD EPYC).", "Together these used 13 vCPU-minutes."]}}